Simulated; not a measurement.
{"formula": "Ba2Zn2Bi2O", "space_group": "P6_3/mmc", "property": "infrared spectrum", "method": {"name": "r²SCAN+rVV10, from the harmonic vibrations at Γ and the Born charges, with the response to a field in r²SCAN", "program": "dft", "known_error": "In our tests of r²SCAN on 200 measured infrared and Raman lines of 41 crystals, half of the frequencies were within 1.6% and nine in ten within 7%, soft ones worst, but no intensity was compared with a measurement."}, "notes": ["By symmetry, the optical modes are 2A1g + 2E1g + 4E2g, seen in Raman spectra alone; 4A2u + 4E1u, seen in infrared spectra alone; and 4B1g + 3B2u + 3E2u, seen in neither.", "Only a few kinds of bond are examined in naming a mode's motion, so it may also stretch others.", "The lines are at their harmonic, transverse frequencies. Stability away from Γ wasn't calculated. Intensities are areas, averaged over directions and for a mole of the formula as it's written. A relative one has the largest as 100, and is null where symmetry forbids the line. Brackets give the direction of the field that is absorbed. Only the main shares of the kinetic energy are given.", "The remaining notes are on the crystal's structure and ground state.", "Without spin–orbit coupling, the gap in r²SCAN+rVV10 of a compound of Pb, Bi or Po can be far wider than the real one, as it is in PbTe and Bi₂Te₃."], "caution": "Some of these results are doubtful; see the notes after them.", "values": {"infrared_active_lines": 8, "strongest_line_cm-1": null}, "structure": {"cell": {"a": 4.666, "c": 20.284}, "sites": [["Ba", "2a", 0, 0, 0], ["Ba", "2b", 0, 0, 0.25], ["Zn", "4f", "1/3", "2/3", 0.1515], ["Bi", "4f", "1/3", "2/3", 0.6126], ["O", "2c", "1/3", "2/3", 0.25]], "relaxed_in": "r²SCAN+rVV10", "starting_structure": "a guess, made by putting other elements into another crystal's structure, and relaxing or resizing it with learned potentials"}, "ground_state": {"method": "r²SCAN+rVV10", "program": "dft", "energy_above_hull_meV_per_atom": 0, "magnetic_order": "none"}, "notes_on_the_results": {"notes": ["In r²SCAN+rVV10 the gap is only 0.10 eV, just under our limit of 0.1 eV, below which the response to a field may not be converged. So the spectrum's numbers are only as calculated, and none but the number of lines counts as a value.", "The Born charges, as means over directions and each element's atoms, are 2.71 for Ba, 2.27 for Zn, −3.15 for Bi and −3.65 for O. A line's dipole needn't follow from the mean Born charges, since their principal values run from 1.73 to 2.54 for Zn, from −3.82 to −1.81 for Bi and from −5.44 to −2.75 for O.", "Spin–orbit coupling closes the gap in r²SCAN+rVV10, so these values, which leave it out, may be far off."]}, "run_times": {"this_property": ["r²SCAN+rVV10 finite-difference Γ-point phonons with their ground state (14 atoms, 128 k-points): 96 s on 16 vCPUs (AMD EPYC).", "r²SCAN DFPT permittivity and Born charges with their ground state (14 atoms, 128 k-points, 338-point k-mesh for the density and further k-points of its own for the field's response): 1.7 min on 16 vCPUs (AMD EPYC).", "Together these used 53 vCPU-minutes."]}}